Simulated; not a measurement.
{"formula": "Eu3SnI8", "space_group": "R-3m", "property": "Bader charges", "method": {"name": "r²SCAN+rVV10, with Bader's analysis of the density", "program": "our DFT code", "known_error": "In our tests on over 100 crystals, our DFT code's and VASP's mean charges of an element differed by 0.01 e in the median, and by about 0.3 e at most, in perchlorates, where our DFT code's match a calculation with all the electrons."}, "notes": ["Sites are numbered by element in the order of the structure's list, and are given only where an element's atoms differ by 0.05 e or more.", "A Bader charge is not an oxidation state: in a salt it's usually smaller, and in an alloy it also counts how the atoms share the space.", "Our own script averages the atoms' charges, and gives any maximum of the density on a bond between two like atoms of a non-metal or metalloid to those atoms.", "The values leave out spin–orbit coupling.", "The remaining notes are on the crystal's structure and ground state.", "r²SCAN can make the volume of a compound of divalent Eu 5% too small.", "r²SCAN puts europium's filled 4f states too high, so the real gap may be much wider than r²SCAN's.", "The ground state's two gaps alone don't show whether spin–orbit coupling has inverted the bands.", "With spin–orbit coupling a gap in r²SCAN+rVV10 is usually too narrow, unless the bands are inverted, so it needn't be nearer the real one than the gap without.", "r²SCAN+rVV10 can choose the wrong magnetic order, or give one to a crystal that really has none."], "caution": "The crystal's structure or ground state is in some doubt; see the notes after the results.", "values": {"mean_charges_e": {"Eu": 1.46, "Sn": 0.98, "I": -0.67}, "charges_of_unlike_sites_e": {"I1": -0.73, "I2": -0.49, "I3": -0.73, "I4": -0.73}, "mean_basin_volumes_Å3": {"Eu": 22.0, "Sn": 25.8, "I": 52.1}}, "structure": {"cell": {"a": 4.6, "c": 84.051}, "sites": [["Eu", "3a", 0, 0, 0], ["Eu", "6c", 0, 0, 0.4173], ["Sn", "3b", 0, 0, 0.5], ["I", "6c", 0, 0, 0.062], ["I", "6c", 0, 0, 0.1453], ["I", "6c", 0, 0, 0.2275], ["I", "6c", 0, 0, 0.3114]], "relaxed_in": "r²SCAN+rVV10", "starting_structure": "a calculated one, made by putting other elements into a structure from the Materials Project or the Crystallography Open Database and relaxing it with the learned potential PET-OMat"}, "ground_state": {"method": "r²SCAN+rVV10", "program": "our DFT code", "energy_above_hull_meV_per_atom": 10, "magnetic_order": "ferromagnetic", "kind_of_order_is_decided_in_this_method": false}, "notes_on_the_results": {"notes": ["The remaining notes are on the crystal's structure and ground state.", "The magnetic order is undecided, since the lowest states are too close to rank with confidence."]}, "run_times": {"this_property": ["Our DFT code, r²SCAN+rVV10 single point with Bader charges (12 atoms, 128 k-points, spin-polarised): 84 s on 16 vCPUs (Intel Xeon)."]}}